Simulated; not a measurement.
{"formula": "CaAu3InAl", "space_group": "C2/c", "property": "Mössbauer parameters", "of": {"nucleus": "197Au"}, "method": {"name": "r²SCAN", "program": "dft", "known_error": "Those of linear gold(I) were 11 to 38% too small, and those of square-planar gold(III) up to 1.9 mm/s off, most of all where the measured one is near zero."}, "notes": ["Spin–orbit coupling is left out, which can move the gradients at and beside Au and In. In our tests it moved some heavy elements' by next to nothing, and Bi's in Bi₂Se₃ by over half.", "Where the asymmetry is near 1, the signs and Vzz's axis say little.", "The line was fitted to shifts from −1.47 to +2.45 mm/s, so one outside that range may be further off."], "structure": {"cell": {"a": 6.398, "b": 14.171, "c": 6.042, "beta": 108.27}, "sites": [["Ca", "4e", 0, 0.2303, 0.25], ["Au", "4e", 0, 0.8045, 0.25], ["Au", "8f", 0.2131, 0.4252, 0.4244], ["In", "4e", 0, 0.6096, 0.25], ["Al", "4e", 0, 0.988, 0.25]], "relaxed_in": "r²SCAN", "starting_structure": "a calculated one from the Alexandria database"}, "values": {"sites": {"Au1": {"isomer_shift_mm_per_s": null, "quadrupole_splitting_mm_per_s": 3.14, "Vzz_1e21_V_per_m2": 28.9, "asymmetry": 0.4, "Vzz_axis": "at 90° to its shortest bond (to Al)"}, "Au2": {"isomer_shift_mm_per_s": null, "quadrupole_splitting_mm_per_s": 1.64, "Vzz_1e21_V_per_m2": 13.7, "asymmetry": 0.91, "Vzz_axis": "at 68° to its shortest bond (to Al)"}}}, "ground_state": {"method": "r²SCAN", "program": "dft", "energy_above_hull_meV_per_atom": 97, "magnetic_order": "none"}, "notes_on_the_results": {"notes": ["The parameters are for atoms at rest. Velocities are for the γ ray of 77.3 keV. The splitting has the sign of eQVzz, for the ground level's tabulated quadrupole moment Q of +547 mb (Stone, IAEA, INDC(NDS)-0833, 2021). A site's number counts its element's sites in the structure's order.", "At Au1 the isomer shift comes out as +5.02 mm/s.", "At Au2 the isomer shift comes out as +5.08 mm/s.", "By Löwdin's projections in the DFT code, Au1's d orbitals hold 9.70 electrons, and dxy + dx²−y² − (dxz + dyz)/2 − dz² is −0.05, with z along the axis of Vzz; Au2's d orbitals hold 9.63 electrons, and dxy + dx²−y² − (dxz + dyz)/2 − dz² is −0.03, with z along the axis of Vzz. These counts move charge from anions to cations, so they compare only between sites with like neighbours, and to about 0.03 electron. A positive imbalance makes Vzz more positive, but uneven p orbitals, which aren't counted, often outweigh it.", "The isomer shift is against a source in Pt, from the density at the nucleus by a straight line that is fitted to the measured shifts of 12 sites. It misses those by nearly a fifth of their range, so the shift isn't given as a value."]}, "run_times": {"this_property": ["r²SCAN single point with electric field gradients (12 atoms, 864 k-points): 60 s on 16 vCPUs (Intel Xeon).", "r²SCAN single point with electric field gradients on a coarser k-mesh as a check (12 atoms, 420 k-points): 2.4 min on 4 vCPUs (Intel Xeon).", "r²SCAN single point (12 atoms, 336 k-points): 19 s on 16 vCPUs (AMD EPYC).", "Together these used 31 vCPU-minutes."]}}